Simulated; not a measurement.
{"formula": "Ba3Co(CN)3", "space_group": "P6_3/m", "property": "band gap under pressure", "method": {"name": "r²SCAN, from cells of slightly less and more volume with the shape and atoms relaxed, at 0 K", "program": "dft", "known_error": "In our tests of r²SCAN on nine mostly stiff crystals without moments, the gap's dE/d ln V was on average 1.0 eV from the measured one and its dE/dP 7 meV per GPa, though a soft crystal's error per GPa can be many times that."}, "caution": "Some of these results are doubtful; see the notes after them.", "structure": {"cell": {"a": 9.069, "c": 5.775}, "sites": [["Ba", "6h", 0.3775, 0.0691, 0.25], ["Co", "2c", "1/3", "2/3", 0.25], ["C", "6h", 0.156, 0.6941, 0.25], ["N", "6h", 0.0317, 0.7155, 0.25]], "relaxed_in": "r²SCAN", "starting_structure": "a calculated one from the Materials Project"}, "values": {"gap_slope_with_pressure_meV_per_GPa": 16.5, "gap_slope_with_log_volume_eV": -0.92, "least_direct_gap_slope_with_log_volume_eV": -2.69, "hydrostatic_bulk_modulus_GPa": 55.5}, "ground_state": {"method": "r²SCAN", "program": "dft", "energy_above_hull_meV_per_atom": 0, "band_gap_eV": 0.79, "magnetic_order": "none"}, "notes_on_the_results": {"notes": ["With 2% less and more volume (steps of 0.02 in ln V), and the shape and atoms relaxed, the pressure changes by +1.16 and −1.06 GPa, which is a bulk modulus of 55.5 GPa. Each 1% of volume changes a by 0.32% and c by 0.35%.", "The r²SCAN gap changes by +18 meV when squeezed and by −18 meV when stretched, so dE/d ln V is −0.92 eV and dE/dP is 16.5 meV per GPa.", "The least direct gap changes by +54 meV when squeezed and by −54 meV when stretched, so its dE/d ln V is −2.69 eV and its dE/dP is 48.5 meV per GPa.", "A slope of under 1 eV in the volume is within the method's error, so even its sign is unsure.", "The remaining notes are on the crystal's structure and ground state.", "At its size, the gap in r²SCAN is typically 20 to 40% too narrow, by our tests, and can be under half the real one."]}, "run_times": {"this_property": ["r²SCAN relaxation in a fixed cell, 5 runs (20 atoms, 112 k-points): from 13 s (2 steps) to 20 s (6 steps) on 16 vCPUs (AMD EPYC), summing to 77 s.", "r²SCAN single point with band energies, 3 runs (20 atoms, 96 k-points, bands at 35 k-points): 11 to 12 s each on 16 vCPUs (AMD EPYC), summing to 35 s.", "Together these used 30 vCPU-minutes."]}}